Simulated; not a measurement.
{"formula": "KNbO3", "space_group": "R3m", "property": "dielectric response", "method": {"name": "r²SCAN perturbation theory, at 0 K", "program": "dft", "known_error": "In our tests against measurements, in r²SCAN, electronic permittivities under 5, in transition metals' compounds, were typically 10% off (4 crystals), and static ones from 20 to 40 were 16% off (20, mostly measured at room temperature)."}, "notes": ["The indices and the reflectance, at normal incidence, hold well below the gap and above the vibrations, and the polarisability is by Clausius and Mossotti's relation. A single permittivity is a mean over directions, and the single index and the reflectance follow from the mean electronic permittivity. The principal indices are listed lowest first, and the birefringence is their spread.", "Tensors have x along a and y in the plane of a and b, and a Born tensor is that of the atom at its site's listed position, with a row for each direction of the field.", "The listed frequencies are harmonic, at Γ and transverse, with each degenerate set given once. Stability away from Γ wasn't calculated.", "The static permittivity is for a cell that keeps its shape, so it leaves out any part from a piezoelectric strain.", "The remaining notes are on the crystal's structure and ground state.", "The gap in r²SCAN is typically 20 to 30% too narrow, by our tests."], "caution": "Some of these results are doubtful; see the notes after them.", "structure": {"cell": {"a": 5.68, "c": 6.985}, "sites": [["K", "3a", 0, 0, 0], ["Nb", "3a", 0, 0, 0.4877], ["O", "9b", 0.1656, 0.8344, 0.3499]], "relaxed_in": "r²SCAN", "starting_structure": "a calculated one from the Materials Project"}, "values": {"static_permittivity": 33.7, "electronic_permittivity": 4.87, "ionic_permittivity": 28.8, "refractive_index": 2.21, "principal_refractive_indices": [2.142, 2.239, 2.239], "birefringence": 0.098, "reflectance_below_the_gap": 0.142, "electronic_polarisability_Å3_per_formula_unit": 8.75, "static_permittivity_tensor": [[39.3, 0, 0], [0, 39.3, 0], [0, 0, 22.5]], "electronic_permittivity_tensor": [[5.01, 0, 0], [0, 5.01, 0], [0, 0, 4.59]], "born_charges_e": [{"site": "K", "mean": 1.15, "tensor": [[1.16, 0, 0], [0, 1.16, 0], [0, 0, 1.13]]}, {"site": "Nb", "mean": 7.7, "tensor": [[8.08, 0, 0], [0, 8.08, 0], [0, 0, 6.93]]}, {"site": "O", "mean": -2.95, "tensor": [[-3.89, 1.4, 1.79], [1.4, -2.27, -1.03], [1.62, -0.94, -2.69]]}], "infrared_active_frequencies_cm-1": [185, 187, 230, 267, 286, 519, 591], "permittivity_that_each_adds": [0.09, 0.1, 20.4, 5.04, 0.0, 2.38, 0.81], "other_optical_frequencies_cm-1": [256], "highest_polar_longitudinal_frequency_cm-1": 819}, "measured": ["The measured highest zone-centre phonon that isn't an LO mode is about 600 cm⁻¹ (quoted by Eglitis et al., arXiv:mtrl-th/9606001, 1996).", "A measured frequency includes anharmonicity, which a harmonic one leaves out, and a mode that the measurement doesn't see can lie higher.", "Measured on KNbO3 (Amm2): electronic permittivity 4.5 (single crystal, at 1060 nm, square of refractive index at 1.06 um).", "Measured on KNbO3 (Amm2): electronic permittivity 4.69.", "Measured: highest zone-centre phonon 600 cm⁻¹ (A1(TO) frequency).", "Measured on KNbO3 (Amm2): refractive index 2.3.", "Measured on KNbO3 (Amm2): refractive index 2.2912 (single crystal, at 600 nm).", "Measured on KNbO3 (orthorhombic, Amm2): size of the birefringence 0.1789 (single crystal, at 532 nm).", "Measured on KNbO3 (orthorhombic, Amm2): size of the birefringence 0.1323 (single crystal, at 1064 nm).", "Measured on KNbO3 (perovskite, Amm2): static permittivity 700 (298 K).", "Measured on KNbO3 (Amm2): static permittivity 1000 (component associated with r42)."], "ground_state": {"method": "r²SCAN", "program": "dft", "energy_above_hull_meV_per_atom": 0, "magnetic_order": "none"}, "notes_on_the_results": {"notes": ["The k-mesh may be coarse for the vibrations. It wasn't refined further, since a small error in their forces would change the static permittivity by under 4%.", "Of the 28.8 that the ions add to the mean permittivity, 20.4 comes from the vibration at 230 cm⁻¹ (kinetic energy 70% O and 30% Nb), 5.04 from that at 267 cm⁻¹ (70% O and 30% Nb) and 2.38 from that at 519 cm⁻¹ (100% O). The lowest vibration that adds 0.1 or more is at 187 cm⁻¹ (78% K and 17% Nb), and adds 0.10. The polar vibrations' mean frequency, weighted by what each adds and taken over inverse squares, is 247 cm⁻¹.", "The lowest optical vibration's kinetic energy is 78% K and 18% Nb, and the highest one's 99% O."]}, "run_times": {"this_property": ["r²SCAN DFPT Γ-point phonons, permittivity and Born charges with their ground state (5 atoms, 128 k-points, further k-points of its own for the field's response): 18 s on 4 vCPUs (Intel Xeon)."]}}